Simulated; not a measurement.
{"material": "amorphous Si₆₂P₃₀Y₈ oxide", "nominal_atomic_percent": {"O": 67.85, "P": 9.65, "Si": 19.94, "Y": 2.57}, "how_its_cells_were_made": "The learned potential PET-MAD-S 1.6 cooled 6 melts of about 99 atoms (starting temperature 4100 to 4500 K) at 91 to 99 K/ps, with its pressure corrected to DFT's, to 45% of their starting temperature, and then to 300 K in a few ps. VASP, in r²SCAN+rVV10 without spin, then relaxed each glass's atoms and volume at 0 K. Springs kept the hot anions from pairing. So fast a quench leaves more disorder than a real glass has, and the composition may really crystallise or unmix.", "cell": "Number 3 of 6. One cell's values scatter about the glass's.", "atoms_in_the_cell": {"O": 68, "P": 10, "Si": 20, "Y": 2}, "structure": {"method": "A learned potential's quench, last relaxed in r²SCAN+rVV10 by our DFT code.", "cubic_cell_side_angstrom": 11.502, "positions_angstrom": {"O": [[2.26, 5.95, 8.54], [0.01, 0.66, 9.82], [10.43, 4.61, 5.03], [6.8, 5.15, 3.71], [4.38, 4.27, 3.95], [1.73, 3.95, 4.03], [8.72, 2.45, 4.5], [11.24, 9.39, 5.99], [5.62, 3.71, 10.71], [9.21, 0.69, 11.07], [5.32, 6.26, 8.35], [5.65, 10.85, 10.6], [5.92, 11.29, 1.54], [8.96, 9.18, 9.13], [6.96, 9.56, 3.1], [8.63, 7.57, 2.21], [4.38, 10.6, 8.19], [0.9, 2.67, 6.71], [0.13, 4.57, 9.02], [10.89, 0.03, 1.49], [9.18, 0.32, 8.48], [0.1, 7.21, 9.43], [3.28, 2.78, 5.79], [10.62, 4.38, 0.26], [1.39, 9.88, 2.17], [10.4, 0.28, 5.68], [6.48, 2.78, 2.89], [10.6, 8.96, 1.19], [11.18, 6.48, 1.57], [1.86, 8.76, 4.43], [7.35, 6.98, 9.79], [5.66, 6.06, 5.9], [0.09, 9.94, 8.69], [9.04, 5.11, 9.51], [3.08, 7.73, 2.14], [8.8, 1.8, 1.93], [0.07, 2.59, 2.86], [9.53, 9.88, 4.18], [8.99, 9.94, 6.67], [5.2, 6.23, 11.04], [8.11, 5.17, 5.98], [9.88, 2.63, 9.49], [6.89, 10.58, 8.35], [1.58, 1.04, 4.99], [2.57, 2.5, 2.09], [5.34, 4.78, 1.54], [5.12, 9.09, 0.77], [2.75, 5.34, 5.91], [9.37, 7.02, 11.32], [8.36, 10.8, 1.52], [1.2, 4.6, 1.79], [1.28, 7.53, 6.66], [2.18, 11.03, 9.33], [0.77, 10.19, 11.14], [7.58, 7.42, 4.6], [6.2, 8.27, 7.0], [5.86, 7.45, 2.59], [10.07, 6.38, 6.82], [5.26, 8.57, 9.6], [3.56, 11.12, 0.55], [2.23, 9.99, 6.78], [7.25, 0.45, 3.5], [1.24, 5.68, 11.15], [2.76, 1.0, 7.28], [4.06, 9.6, 3.15], [7.4, 5.24, 0.22], [3.81, 7.44, 6.86], [9.74, 3.93, 7.3]], "P": [[7.14, 10.9, 2.43], [4.91, 10.62, 0.44], [9.67, 5.07, 6.22], [5.86, 4.86, 0.07], [2.05, 1.84, 6.16], [0.71, 10.79, 9.73], [0.22, 5.21, 0.76], [5.32, 7.11, 7.02], [1.43, 3.22, 2.62], [9.99, 10.36, 5.5]], "Si": [[4.6, 8.37, 2.17], [10.12, 4.08, 8.9], [9.94, 7.51, 1.23], [5.58, 10.09, 9.11], [2.49, 9.06, 2.99], [7.87, 2.03, 3.28], [5.76, 7.05, 9.73], [8.48, 10.37, 8.22], [7.35, 7.95, 3.1], [1.32, 8.99, 5.92], [0.93, 5.89, 9.53], [3.08, 4.12, 4.9], [2.88, 11.0, 7.84], [7.07, 5.95, 5.06], [8.35, 6.03, 10.61], [9.91, 1.07, 9.68], [0.17, 10.15, 1.17], [9.4, 0.55, 1.14], [5.7, 4.19, 3.02], [2.48, 6.47, 7.02]], "Y": [[10.9, 2.34, 4.95], [10.45, 8.17, 8.0]]}}, "density": {"method": "The volume that VASP's r²SCAN+rVV10 gave after the learned potential's quench.", "known_error": "It was 4% from the measured density (root mean square) in 45 oxide glasses and dense films.", "g_per_cm3": 2.33}, "thermal_conductivity": {"method": "Calculated by the harmonic theory of Allen and Feldman, in r²SCAN+rVV10 without spin, by our plane-wave PAW DFT code. That relaxed the cell's atoms again at its volume, to 0.003 eV/Å, and found its force constants by perturbation theory, at 500 eV and Γ. They were interpolated to 4×4×4 wavevectors, with the long-ranged forces of the Born charges. A mode's diffusivity sums its couplings to the others by the heat flux, and we gave that sum's delta function a Gaussian's standard deviation of 1.5 meV, which is four spacings of the lower half of the modes. The modes have Bose–Einstein statistics, and the structure is frozen at every temperature. Anharmonicity, the long free paths of sound waves, any electrons' heat and a film's interfaces are left out.", "known_error": "It usually reads low, and it failed its check on films. For about 55 bulk oxide glasses at room temperature, it gave a median 0.8 of the measured value, and 0.65 to 1.1 for eight in ten. About a quarter of those were measured as diffusivities, which we multiplied by our own heat capacities. For 19 oxide and nitride films the median was 0.8 too, but that range was 0.5 to 1.6, and it predicted the changes between one laboratory's films no better than assuming none. In–Zn and In–Ga–Zn oxides read 0.45 to 0.75, and no oxide of Hf or Zr could be checked. Other temperatures are nearly unchecked, and the cold values can be much lower still, as Si₃N₄'s was at 100 K.", "at_300_k_w_per_m_k": 0.748, "along_x_y_and_z_at_300_k_w_per_m_k": [0.769, 0.692, 0.783], "by_temperature_w_per_m_k": {"100 K": 0.39, "150 K": 0.528, "200 K": 0.625, "250 K": 0.695, "300 K": 0.748, "400 K": 0.823, "500 K": 0.871, "600 K": 0.903}}, "dielectric_response": {"method": "Perturbation theory in r²SCAN+rVV10 by our DFT code, on a shifted 2×2×2 mesh, with the ions' part from the harmonic modes at Γ. One soft mode can dominate that part in a cell.", "known_error": "These weren't themselves checked against measurements. In 356 oxide cells both constants were a median 2% above those of a method in VASP, whose static constant erred by about 25% against measured oxides. That one was 1.6 to 1.8 times too high for five of nine films with much La or Zr, and only 0.4 to 0.6 of the four highest measured constants, those of Nb₂O₅, SrTa₂O₆, LaLuO₃ and a bismuth borate.", "electronic_dielectric_constant": 2.19, "static_dielectric_constant": 4.34, "mean_born_charges_e": {"O": -1.57, "P": 3.39, "Si": 3.31, "Y": 3.49}}, "run_times": ["r²SCAN+rVV10 relaxation, perturbation theory with a field and Allen–Feldman sums in our DFT code (100 atoms): 447 s on 16 vCPUs (AMD EPYC)."]}